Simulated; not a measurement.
{"formula": "CaCoAs2O7", "space_group": "P2_1/c", "property": "magnetic ground state among collinear orders", "method": {"name": "r²SCAN+U (U = 2.3 eV on Co)", "program": "dft", "known_error": "On oxides and halides with a U in our tests, it told rightly whether a magnet has a net moment or is an antiferromagnet in 158 of 184, missed measured ordered moments by 0.3 μB on average, and gave an order to 10 of 11 that really have none. Its competing phases and elements may have used any of our builds. Put on one zero, their energies agreed within 0.13 meV per atom in nine of ten, but about one magnetic run in fifty ended in another state."}, "notes": ["The moments are spins alone, and a site's is that within a sphere whose radius is about 0.4 of its atom's shortest bond.", "A label such as O6 counts that element's sites, in the structure's order.", "In our tests on oxides, the gap in r²SCAN with a U missed measured ones by 0.5 eV on average, and was about as often too wide as too narrow."], "caution": "Some of these results are doubtful; see the notes after them.", "structure": {"cell": {"a": 7.372, "b": 8.98, "c": 9.332, "beta": 111.06}, "sites": [["Ca", "4e", 0.2424, 0.0637, 0.0541], ["Co", "4e", 0.3024, 0.0504, 0.6908], ["As", "4e", 0.0847, 0.7361, 0.7735], ["As", "4e", 0.4902, 0.7013, 0.0512], ["O", "4e", 0.0767, 0.6368, 0.6201], ["O", "4e", 0.1244, 0.2311, 0.6954], ["O", "4e", 0.1649, 0.5874, 0.2882], ["O", "4e", 0.2562, 0.6439, 0.9343], ["O", "4e", 0.3515, 0.1884, 0.5388], ["O", "4e", 0.4772, 0.0856, 0.3021], ["O", "4e", 0.4965, 0.6184, 0.5981]], "relaxed_in": "r²SCAN+U (U = 2.3 eV on Co)", "starting_structure": "a calculated one from the Materials Project"}, "values": {"magnetic_order": "antiferromagnetic", "kind_of_order_is_decided_in_this_method": true, "net_moment_μB_per_formula_unit": 0.0, "site_moments_μB": {"Co": [2.58, -2.58], "O6": [0.03, -0.03], "O7": [0.03, -0.03]}, "list_of_orders": [{"order": "spins opposed in none of the Co–Co pairs at 4.69 Å, none at 5.25 Å and all at 5.43 Å", "energy_meV_per_magnetic_atom": -3.5}, {"order": "the ground state's order (spins opposed in all of the Co–Co pairs at 4.69 Å, all at 5.25 Å and all at 5.43 Å)", "energy_meV_per_magnetic_atom": -3.5}, {"order": "spins opposed in all of the Co–Co pairs at 4.69 Å, none at 5.25 Å and none at 5.43 Å", "energy_meV_per_magnetic_atom": -2.7}, {"order": "spins opposed in none of the Co–Co pairs at 4.69 Å, all at 5.25 Å and none at 5.43 Å", "energy_meV_per_magnetic_atom": -2.7}, {"order": "parallel spins", "energy_meV_per_magnetic_atom": 0}]}, "ground_state": {"method": "r²SCAN+U", "program": "dft", "energy_above_hull_meV_per_atom": 11}, "notes_on_the_results": {"notes": ["By their coarse meshes of k-points, the list's energies can be several meV off.", "Spins are opposed in all of the Co–Co pairs at 4.69 Å and in all at 5.25 Å. The spins form alternating (100) layers, 2.7 to 4.2 Å apart.", "This is the lowest state found from 14 collinear starts. The list's distances and energies, per Co, are from rougher runs with fewer k-points, on the structure relaxed from parallel spins. With the full k-points, and relaxed only where that promised a gain, this state lies 3.5 meV per Co below parallel spins. Relaxing this order promised next to no gain, so its structure is the one to which the parallel start relaxed. The order that is lowest in the list has no final run to set against this one, so the pattern of the opposed spins is in doubt. The list leaves out further states, from −2.1 up.", "The electrons with a U may settle in several states, and this is the lowest that a search found in this cell."]}}